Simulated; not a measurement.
{"formula": "Y2NiGe6", "space_group": "Cmmm", "property": "plasma frequency and Fermi velocity", "method": {"name": "r²SCAN", "program": "The DFT code and BoltzTraP2 26.3.1", "known_error": "In our tests on 28 metals, its plasma frequencies missed the measured ones by 13% in the median and were mostly too high, most of all in the magnets Fe and FeSn, at 1.7 and 2.6 times the measured."}, "notes": ["BoltzTraP2 interpolated the bands from 546 irreducible k-points. The sums over the Fermi surface are at 300 K, without spin–orbit coupling. The plasma frequency is Drude's, unscreened. All electrons are taken to have one mean free path λ, which isn't calculated. Correlations that make electrons heavier are left out."], "caution": "The crystal's structure or ground state is in some doubt; see the notes after the results.", "values": {"plasma_frequency_eV": 4.76, "rms_fermi_velocity_1e5_m_per_s": 7.29, "resistivity_times_mean_free_path_1e-16_ohm_m2": 17.5, "lowest_plasma_frequency_eV": 2.22, "highest_plasma_frequency_eV": 5.95, "resistivity_times_mean_free_path_along_best_axis_1e-16_ohm_m2": 11.5, "resistivity_times_mean_free_path_along_worst_axis_1e-16_ohm_m2": 63.0}, "structure": {"cell": {"a": 3.932, "b": 21.689, "c": 4.059}, "sites": [["Y", "4i", 0, 0.1714, 0], ["Ni", "2c", 0.5, 0, 0.5], ["Ge", "4i", 0, 0.4365, 0], ["Ge", "4j", 0, 0.0655, 0.5], ["Ge", "4j", 0, 0.2871, 0.5]], "relaxed_in": "r²SCAN", "starting_structure": "a calculated one from the Open Quantum Materials Database"}, "ground_state": {"method": "r²SCAN", "program": "dft", "energy_above_hull_meV_per_atom": 58, "magnetic_order": "none"}, "notes_on_the_results": {"notes": ["The plasma frequency is 5.95 eV along a, 5.27 along c and 2.22 along b, with a root mean square of 4.76. On their own k-mesh, these sums have 0.31 states per eV and atom at the Fermi level.", "The resistivity times λ is 11.5 × 10⁻¹⁶ Ω m² along a, 14.6 along c and 63.0 along b, with a harmonic mean of 17.5.", "The remaining notes are on the crystal's structure and ground state.", "Another structure of this formula, one from the Materials Project in space group Amm2, lies 34 meV per atom below the crystal."]}, "run_times": {"this_property": ["r²SCAN single point with band energies (9 atoms, 240 k-points, bands at 96 k-points): 33 s on 4 vCPUs (Intel Xeon).", "r²SCAN single point with band energies, 4 runs (9 atoms, 240 k-points): from 10 s to 26 s (both of those: bands at 320 k-points) on 16 vCPUs, summing to 76 s.", "BoltzTraP2, band interpolation and Boltzmann transport, 3 runs (9 atoms, 5 bands): from 5 s (96 irreducible k-points) to 6 s (546 irreducible k-points) on 4 vCPUs (Intel Xeon), summing to 16 s.", "Together these used 24 vCPU-minutes."]}}